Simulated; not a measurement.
{"formula": "LaNiO2", "space_group": "P4/mmm", "property": "relaxed structure and ground state", "method": {"name": "revPBE+D3", "program": "dft", "in_general": "The crystal is relaxed with density functional theory in a plane-wave PAW code, using revPBE+D3, with spin. That is revPBE, a GGA functional, with the D3(BJ) correction for dispersion forces. DFT starts from a learned potential's guess (PET-MAD or PET-OMat) where that lies near the starting structure, and from the starting structure too where the guess goes far. A few collinear magnetic orders are tried wherever a moment survives, and the relaxation keeps the starting symmetry unless such an order lowers it. All this is at 0 K, for perfectly ordered crystals, without zero-point energy, spin–orbit coupling or a Hubbard U.", "caveats": ["The ground state's runs didn't search the filling of the open d or f shell, so a state of lower energy, perhaps with a gap, may have been missed."]}, "values": {"volume_Å3_per_atom": 12.94, "density_g_per_cm3": 7.36, "formation_energy_eV_per_atom": -2.13, "band_gap_eV": 0.0, "magnetic_order": "antiferromagnetic", "net_spin_moment_μB_per_formula_unit": 0.0, "largest_atomic_spin_moment_μB": 0.68}, "structure": {"cell": {"a": 3.941, "c": 3.334}, "sites": [["La", "1a", 0, 0, 0], ["Ni", "1d", 0.5, 0.5, 0.5], ["O", "2e", 0, 0.5, 0.5]], "relaxed_in": "revPBE+D3", "starting_structure": "a calculated one from the Materials Project", "before_relaxation": {"space_group": "P4/mmm", "cell": {"a": 4.002, "c": 3.339}, "sites": [["La", "1a", 0, 0, 0], ["Ni", "1d", 0.5, 0.5, 0.5], ["O", "2e", 0, 0.5, 0.5]]}}, "notes_on_the_results": {"notes": ["Relaxed LaNiO₂: space group P4/mmm, 4 atoms in the primitive cell, 12.94 Å³ per atom, 7.36 g/cm³", "Neighbours: La has 8 O at 2.58 Å and 8 Ni at 3.25 Å [LaO₈ cube]. Ni has 4 O at 1.97 Å and 8 La at 3.25 Å. O has 2 Ni at 1.97 Å (180° apart) and 4 La at 2.58 Å. The shortest La–La distance is 3.33 Å and Ni–Ni 3.33 Å.", "Formation energy: −2.130 eV per atom, from double hcp La (space group P6_3/mmc), ferromagnetic fcc Ni (space group Fm-3m) and O₂ molecules.", "Magnetism: antiferromagnetic, with no net moment. Spins are parallel out to 3.33 Å, and opposed in all of the Ni–Ni pairs at 3.94 Å and in all at 5.16 Å. The spins form alternating (110) layers, 2.8 Å apart. The pairs that O bridges at over 140° are Ni–O–Ni at 3.94 Å (180°), all opposed. The moments within atomic spheres, whose radii are about 0.4 of each atom's shortest bond and so grow with it, are Ni ±0.68 μB.", "This is the lowest state found from eight collinear starts. On the structure relaxed from parallel spins, rougher runs with fewer k-points give the states these energies in meV per Ni, by the share of Ni–Ni pairs that are opposed: this order (none at 3.35 Å and all at 3.92 Å), −70; all at 3.35 Å and all at 3.92 Å, −63; half at 3.35 Å and all at 3.92 Å, −62; no moments, −7.4; parallel (0.3 μB on Ni), 0. With each relaxed and with the full k-points, this state lies 68 meV per Ni below parallel spins. The list leaves out further states, from −5.5 up.", "Band gap (revPBE+D3): none, as the valence and conduction bands overlap, by at least 0.39 eV. The density of states at the Fermi level, averaged over about 0.1 eV, is 0.13 per eV per atom."]}, "run_times": {"this_calculation": ["revPBE+D3 single point, 12 runs: from 3 s (4 atoms, 360 k-points, spin-polarised, light settings) to 23 s (8 atoms, 882 k-points, spin-polarised) on 4 vCPUs, summing to 89 s.", "revPBE+D3 relaxation, 3 runs (spin-polarised): from 21 s (4 atoms, 686 k-points, 6 steps) to 29 s (4 atoms, 686 k-points, 9 steps) on 4 vCPUs (Intel Xeon), summing to 72 s.", "revPBE+D3 relaxation, 2 runs (spin-polarised): 17 s (8 atoms, 882 k-points, 4 steps) and 18 s (4 atoms, 4,056 k-points, 5 steps) on 16 vCPUs.", "revPBE+D3 single point with band energies, 2 runs (8 atoms, 882 k-points, spin-polarised): 9 s (bands at 213 k-points) and 28 s (bands at 636 k-points) on 16 vCPUs (Intel Xeon).", "revPBE+D3 single point with band energies, 2 runs (8 atoms, 882 k-points, spin-polarised): 17 s (bands at 18 k-points) and 18 s (bands at 10 k-points) on 4 vCPUs (Intel Xeon).", "s-dftd3, D3 dispersion energies at several volumes (4 atoms): 1 s on 4 vCPUs (Intel Xeon).", "Together these used 32 vCPU-minutes."]}}